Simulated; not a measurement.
{"subject": "A step of wet etching: the Si–Ge bond of SiF₃–Ge(SiH₃)₃, attacked in water by HO₂⁻, as an oxidant, with 3 further water molecules", "context": "The cluster is a free molecule that stands for one site of SiGe, with no lattice to hold it. The etchant is met in the SC-1 clean. Clusters and etchants are crossed systematically, so this needn't be a workable etch, and one step's rate isn't a film's etch rate.", "cluster_smiles": "F[Si:1](F)(F)[Ge:2]([SiH3])([SiH3])[SiH3]", "etchant_smiles": "[O-:3][OH:4]", "numbered_atoms": "1 is the centre, 2 leaves it, and 3 or an atom like it attacks, and parts from 4. Protons on N, O, S and halogens are free to move, so the names are of the starting forms.", "total_charge": -1, "method": {"search": "A learned potential (OrbMol-v2), with a correction for the solvent that we fitted to DFT, searched at random for the complexes, intermediates and saddles, with protons passing directly or by way of the other molecules. It kept only paths on which the named etchant breaks the named bond, though a water may bind the centre too, and which leave the cluster's other bonds whole. So an attack by another of the molecules, on another bond or on a capping group may be faster. Most of that search ran on a quicker network that we taught to copy the potential, which then refined the lowest. All structures are closed shells, so no path by way of radicals, or of the solid's own electrons and holes, was searched.", "structures_and_vibrations": "B3LYP-D4 in PySCF, in a C-PCM continuum of water with SMD's radii (but at least 2 Å for metals), then converged the lowest candidates, followed each saddle downhill to both its ends by relaxations in short steps, and gave the vibrations, by differences of its forces. Its basis is def2-SVP on H to F, and def2-TZVP on heavier atoms without the main groups' f functions, with diffuse functions on N, chalcogens and halogens. Every structure, vibration and energy here is from DFT or beyond. ", "energies": "Final energies are single points by PySCF, in the def2-TZVPD basis with density fitting, in SMD's continuum of water at 25 °C, with SMD18's radii for Br and I and at least 2 Å for each metal. Elements past Kr have def2's scalar-relativistic core potentials, and there is no other relativity, no spin–orbit coupling and no counterpoise correction. The second continuum is C-PCM, with 1.2 times the van der Waals radii (1.32 Å for H, and at least 2.4 Å for metals) and no surface tensions. The values in a vacuum are on the same structures. There most ions with two or more negative charges don't bind their last electrons, which only the basis holds in. CCSD(T) is a composite estimate of its basis limit in a vacuum, with ωB97M-V's solvation energy added: Hartree–Fock in quadruple zeta, MP2's correlation extrapolated from triple and quadruple zeta (both by PySCF), and Psi4's DLPNO-CCSD(T) less its local MP2 in triple zeta, with its normal cut-offs, but for a tight one on pairs and looser ones on triples. The bases are jun-cc-pV(n+d)Z for H, B to F and Al to Cl, cc-pwCVnZ for the d block, and aug-cc-pwCVnZ less its highest diffuse shell for the heavier p block, with core potentials from Cu on. The d block's outer cores and the heavier p block's d shells are correlated, and other cores are frozen. On 14 small reactions of ours, the local approximation was 0.014 eV (0.6% of their mean size) from canonical CCSD(T) on average, and at most 0.04 eV (3%), and bound every complex a little too weakly.", "charges_and_bond_orders": "Charges, Wiberg's bond orders (both in intrinsic atomic orbitals) and frontier levels are ωB97M-V's in SMD. Atoms are numbered by their lines in that point's own structure, and angles are in degrees.", "free_energies": "A free energy adds to each method's energy the zero-point and thermal terms of a rigid rotor and harmonic oscillator, with Grimme's free-rotor entropy for soft modes, at 1 mol/L. Each state is the lowest arrangement that was found for it, with no symmetry number or entropy of conformers, so values are for one bond. Changes of conformer and of hydrogen bonds, the moves of protons away from an intermediate's centre or within the reactants' and products' complexes, and a metal's uptake of water are all taken to be fast.", "barriers_and_rates": "The barrier is the largest rise in free energy along the path, from the separate reactants, their complex, or any intermediate that is reached before that rise's top. B3LYP-D4, with estimated thermal terms, judges which minima off the path are so reached. But where such a minimum seemed deep enough to raise the barrier, and its way in lay within about 30 kJ/mol of that top, ωB97M-V at 25 °C settles it for all methods. Every method's barrier is along the path that is lowest by ωB97M-V, which needn't be its own lowest. Rates are Eyring's, with no tunnelling or recrossing. The continuum is that of pure water at 25 °C at every temperature, which is a rough stand-in for a hot or concentrated bath, and its own entropy is counted in the energy. Bringing molecules together costs a gas's entropy here, so a barrier from the separate reactants probably grows too fast with temperature, by roughly 15 kJ/mol in 100 K, and these rates give no reliable activation energy."}, "known_errors": "These calculations missed their check against measurements, in every method. On 31 measured rates of molecules in water, ωB97M-V's barriers are 13 kJ/mol (17%) off on average, which is over a hundredfold in rate. It orders 49 of 53 clearly different pairs of molecules' rates rightly, but its differences are about as far off as the measured ones are large. Against 19 etch rates of Si, Ge and their compounds, each taken as one site's barrier, it's 27 kJ/mol (30%) off, and orders only 16 of 21 clear pairs rightly, so it doesn't predict selectivities. Its 22 activation energies are 30 kJ/mol (51%) too low on average. No molecule tested an oxidation, fluoride's attack on Si, or any bond of Si or Ge but Si–O, and nothing tested HfO₂, ZrO₂, a low-k film or any III–V compound but AlN. For bonds of Ge, ωB97M-V rightly makes SiGe slower than Si in TMAH, but with a barrier 40 kJ/mol (46%) too high. That of Ge in H₂O₂ is 57 (83%) too high, which wrongly makes it slower than Si there, though it really etches far faster. In our oxidations by peroxides, ωB97M-V is on average 14 kJ/mol (about 12% of the barrier) above CCSD(T) at 100 highest saddles whose O–O is over 1.7 Å, by up to 49, but on average level with it at 292 shorter ones. So a barrier with a long O–O is probably too high, and its choice between two mechanisms with unlike O–O lengths is unreliable. The products' complex is the lowest oxidised form that was found, which may lie further steps beyond the last saddle. In our own tests, three new searches in place of the one, with an earlier and less thorough way of following them up, moved 102 barriers by 4 kJ/mol (6%) on average, 13 of them by over 10, and by at most 26. Converging and vibrating the structures again in a triple-zeta basis on every atom moved 21 smaller cases' barriers by 1.2 kJ/mol (1.4%) on average, and by at most 4. The forces leave out the grid's response. Adding it, on a finer grid, moved 34 structures' free energies by 0.3 kJ/mol on average (0.4% of a typical barrier), and by at most 3.", "separate_reactants": {"about": "The zero of every level is the cluster alone at 1 mol/L, and the etchant together with its waters at 1 mol/L, each in the continuum. The etchant's waters are arranged as in a further search, for forms with fewer hydrogen bonds, whose softer vibrations lower the free energy. ", "cluster": {"centre": "Si2", "centre's_charge": 1.73, "centre's_neighbours": [{"atoms": "Si2–Ge5", "group": "Ge(Si)(Si)(Si), which leaves", "length_ang": 2.363, "bond_order": 0.93, "charge": -0.39}, {"atoms": "Si2–F1", "group": "F", "length_ang": 1.606, "bond_order": 0.65, "charge": -0.57, "hydrogen_bonds_accepted": 0, "angle_from_the_leaving_atom": 114}, {"atoms": "Si2–F3", "group": "F", "length_ang": 1.607, "bond_order": 0.65, "charge": -0.57, "hydrogen_bonds_accepted": 0, "angle_from_the_leaving_atom": 114}, {"atoms": "Si2–F4", "group": "F", "length_ang": 1.606, "bond_order": 0.65, "charge": -0.57, "hydrogen_bonds_accepted": 0, "angle_from_the_leaving_atom": 114}], "highest_filled_eV": -9.93, "lowest_empty_eV": 0.764}, "etchant_with_its_waters": {"molecules": "HO₂⁻ + 3 H₂O", "highest_filled_eV": -8.871, "imaginary_modes_counted_as_real_per_cm": ["54i"]}}, "mechanism": "oxidation in several steps", "lowest_path_found": [{"point": "the reactants' complex", "molecules": "GeSi₄H₉F₃ + HO₂⁻ + 3 H₂O", "free_energy_at_25_C_kJ_per_mol": {"ωB97M-V": 29.8, "PBE0-D3(BJ)": 36.7, "r²SCAN-D4": 30.1, "LC-ωPBE-D3(BJ)": 36.4, "ωB97M-V in C-PCM": 31.0}, "energy_without_thermal_terms_by_ωB97M-V_kJ_per_mol": -33.4, "centre": "Si2", "centre's_charge": 1.69, "centre's_neighbours": [{"atoms": "Si2–Ge5", "group": "Ge(Si)(Si)(Si), which leaves", "length_ang": 2.372, "bond_order": 0.92, "charge": -0.36}, {"atoms": "Si2–F1", "group": "F", "length_ang": 1.607, "bond_order": 0.64, "charge": -0.57, "hydrogen_bonds_accepted": 0, "angle_from_the_leaving_atom": 120}, {"atoms": "Si2–F3", "group": "F", "length_ang": 1.631, "bond_order": 0.6, "charge": -0.59, "hydrogen_bonds_accepted": 0, "angle_from_the_leaving_atom": 105}, {"atoms": "Si2–F4", "group": "F", "length_ang": 1.613, "bond_order": 0.63, "charge": -0.57, "hydrogen_bonds_accepted": 0, "angle_from_the_leaving_atom": 120}]}, {"point": "held point 1", "what": "No lower saddle was found for this part, in which Si2–O9 forms. In its place this is the structure relaxed with Si2–O9 held apart, from which DFT falls to the bonded side when it's let go.", "force_left_on_that_bond_eV_per_ang": 0.13, "free_energy_at_25_C_kJ_per_mol": {"ωB97M-V": 31.5, "PBE0-D3(BJ)": 36.5, "r²SCAN-D4": 29.8, "LC-ωPBE-D3(BJ)": 38.1, "ωB97M-V in C-PCM": 33.3}, "energy_without_thermal_terms_by_ωB97M-V_kJ_per_mol": -38.9, "centre": "Si2", "centre's_charge": 1.72, "centre's_neighbours": [{"atoms": "Si2–Ge5", "group": "Ge(Si)(Si)(Si), which leaves", "length_ang": 2.363, "bond_order": 0.93, "charge": -0.36}, {"atoms": "Si2–F1", "group": "F", "length_ang": 1.606, "bond_order": 0.65, "charge": -0.57, "hydrogen_bonds_accepted": 0, "angle_from_the_leaving_atom": 116}, {"atoms": "Si2–F3", "group": "F", "length_ang": 1.612, "bond_order": 0.64, "charge": -0.58, "hydrogen_bonds_accepted": 0, "angle_from_the_leaving_atom": 112}, {"atoms": "Si2–F4", "group": "F", "length_ang": 1.609, "bond_order": 0.64, "charge": -0.57, "hydrogen_bonds_accepted": 0, "angle_from_the_leaving_atom": 116}, {"atoms": "Si2–O9", "group": "O(O)", "length_ang": 3.366, "bond_order": 0, "charge": -0.56, "hydrogen_bonds_accepted": 2, "angle_from_the_leaving_atom": 65}], "other_imaginary_modes_counted_as_real_per_cm": ["6i"]}, {"point": "intermediate 1", "what": "an adduct", "molecules": "GeSi₄H₁₀O₂F₃⁻ + 3 H₂O", "free_energy_at_25_C_kJ_per_mol": {"ωB97M-V": -46.9, "PBE0-D3(BJ)": -42.0, "r²SCAN-D4": -52.0, "LC-ωPBE-D3(BJ)": -39.0, "ωB97M-V in C-PCM": -51.9}, "energy_without_thermal_terms_by_ωB97M-V_kJ_per_mol": -128.7, "centre": "Si2", "centre's_charge": 1.73, "centre's_neighbours": [{"atoms": "Si2–Ge5", "group": "Ge(Si)(Si)(Si), which leaves", "length_ang": 2.418, "bond_order": 0.8, "charge": -0.38}, {"atoms": "Si2–F1", "group": "F", "length_ang": 1.643, "bond_order": 0.59, "charge": -0.6, "hydrogen_bonds_accepted": 0, "angle_from_the_leaving_atom": 123}, {"atoms": "Si2–F3", "group": "F", "length_ang": 1.703, "bond_order": 0.5, "charge": -0.64, "hydrogen_bonds_accepted": 0, "angle_from_the_leaving_atom": 89}, {"atoms": "Si2–F4", "group": "F", "length_ang": 1.647, "bond_order": 0.59, "charge": -0.6, "hydrogen_bonds_accepted": 0, "angle_from_the_leaving_atom": 129}, {"atoms": "Si2–O10", "group": "O(O)", "length_ang": 1.762, "bond_order": 0.56, "charge": -0.56, "hydrogen_bonds_accepted": 1, "angle_from_the_leaving_atom": 84}]}, {"point": "saddle 1", "what": "Between the two ends of its descents, Ge5–O9 forms, Si2–Ge5 breaks, O9–O10 breaks and H23 moves from O11 to O10.", "unstable_mode_per_cm": "428i", "that_mode_mostly_changes": ["O9–O10", "Ge5–O9"], "free_energy_at_25_C_kJ_per_mol": {"ωB97M-V": -7.2, "PBE0-D3(BJ)": -19.6, "r²SCAN-D4": -56.8, "LC-ωPBE-D3(BJ)": 20.3, "ωB97M-V in C-PCM": -16.2}, "energy_without_thermal_terms_by_ωB97M-V_kJ_per_mol": -80.1, "centre": "Si2", "centre's_charge": 1.84, "centre's_neighbours": [{"atoms": "Si2–Ge5", "group": "Ge(Si)(Si)(Si), which leaves", "length_ang": 2.555, "bond_order": 0.54, "charge": -0.33}, {"atoms": "Si2–F1", "group": "F", "length_ang": 1.647, "bond_order": 0.58, "charge": -0.61, "hydrogen_bonds_accepted": 0, "angle_from_the_leaving_atom": 170}, {"atoms": "Si2–F3", "group": "F", "length_ang": 1.636, "bond_order": 0.58, "charge": -0.6, "hydrogen_bonds_accepted": 0, "angle_from_the_leaving_atom": 92}, {"atoms": "Si2–F4", "group": "F", "length_ang": 1.637, "bond_order": 0.58, "charge": -0.6, "hydrogen_bonds_accepted": 0, "angle_from_the_leaving_atom": 91}, {"atoms": "Si2–O9", "group": "O(O)", "length_ang": 1.663, "bond_order": 0.73, "charge": -0.6, "hydrogen_bonds_accepted": 0, "angle_from_the_leaving_atom": 72}], "other_changing_bonds": [{"atoms": "Ge5–O9", "length_ang": 2.575, "bond_order": 0.17}, {"atoms": "O9–O10", "length_ang": 1.674, "bond_order": 0.75}], "other_imaginary_modes_counted_as_real_per_cm": ["20i"]}, {"point": "the products' complex", "molecules": "GeSi₄H₁₀O₂F₃⁻ + 3 H₂O", "free_energy_at_25_C_kJ_per_mol": {"ωB97M-V": -495.8, "PBE0-D3(BJ)": -469.4, "r²SCAN-D4": -485.8, "LC-ωPBE-D3(BJ)": -487.7, "ωB97M-V in C-PCM": -499.1}, "energy_without_thermal_terms_by_ωB97M-V_kJ_per_mol": -583.1, "centre": "Si2", "centre's_charge": 1.97, "centre's_neighbours": [{"atoms": "Si2–Ge5", "group": "Ge(O)(Si)(Si)(Si), which leaves", "length_ang": 3.149, "bond_order": 0, "charge": 0.32}, {"atoms": "Si2–F1", "group": "F", "length_ang": 1.645, "bond_order": 0.59, "charge": -0.61, "hydrogen_bonds_accepted": 0}, {"atoms": "Si2–F3", "group": "F", "length_ang": 1.732, "bond_order": 0.47, "charge": -0.64, "hydrogen_bonds_accepted": 0}, {"atoms": "Si2–F4", "group": "F", "length_ang": 1.696, "bond_order": 0.51, "charge": -0.65, "hydrogen_bonds_accepted": 0}, {"atoms": "Si2–O9", "group": "O(Ge)", "length_ang": 1.657, "bond_order": 0.71, "charge": -0.95, "hydrogen_bonds_accepted": 1}, {"atoms": "Si2–O12", "group": "OH", "length_ang": 1.678, "bond_order": 0.69, "charge": -0.89, "hydrogen_bonds_accepted": 1}]}], "barrier": {"at_25_C_kJ_per_mol": {"ωB97M-V": 39.7, "PBE0-D3(BJ)": 36.7, "r²SCAN-D4": 30.1, "LC-ωPBE-D3(BJ)": 59.3, "ωB97M-V in C-PCM": 35.7}, "range_over_the_methods_kJ_per_mol": 29.2, "that_range_as_percent_of_ωB97M-V's_barrier": 74, "by_ωB97M-V_it_runs": "from intermediate 1 to saddle 1", "its_parts_by_ωB97M-V_kJ_per_mol": {"energy_in_a_vacuum": 21.0, "the_continuum": 27.6, "zero_point_energy": -6.7, "thermal_enthalpy": 0.7, "minus_T_times_entropy": -2.9}, "the_same_rise_by_the_structures'_B3LYP-D4_kJ_per_mol": 18.5}, "rates": [{"celsius": 25, "barrier_by_ωB97M-V_kJ_per_mol": 39.7, "log10_of_the_rate_per_second_with_1_mol_per_L_of_etchant": {"ωB97M-V": 5.8, "PBE0-D3(BJ)": 6.4, "r²SCAN-D4": 7.5, "LC-ωPBE-D3(BJ)": 2.4, "ωB97M-V in C-PCM": 6.5}}, {"celsius": 80, "barrier_by_ωB97M-V_kJ_per_mol": 42.7, "log10_of_the_rate_per_second_with_1_mol_per_L_of_etchant": {"ωB97M-V": 6.6, "PBE0-D3(BJ)": 5.8, "r²SCAN-D4": 6.8, "LC-ωPBE-D3(BJ)": 4.1, "ωB97M-V in C-PCM": 6.3}}], "another_path": {"mechanism": "oxidation in several steps", "points": ["the reactants' complex", {"point": "saddle 2", "what": "Between the two ends of its descents, Si2–O9 forms.", "unstable_mode_per_cm": "39i", "that_mode_mostly_changes": [], "free_energy_at_25_C_kJ_per_mol": {"ωB97M-V": 29.1, "PBE0-D3(BJ)": 36.6, "r²SCAN-D4": 28.8, "LC-ωPBE-D3(BJ)": 35.2, "ωB97M-V in C-PCM": 30.8}, "energy_without_thermal_terms_by_ωB97M-V_kJ_per_mol": -38.5, "note": "By ωB97M-V, with the thermal terms, it lies under a neighbouring minimum, and so is no barrier from that side.", "centre": "Si2", "centre's_charge": 1.69, "centre's_neighbours": [{"atoms": "Si2–Ge5", "group": "Ge(Si)(Si)(Si), which leaves", "length_ang": 2.389, "bond_order": 0.88, "charge": -0.37}, {"atoms": "Si2–F1", "group": "F", "length_ang": 1.659, "bond_order": 0.56, "charge": -0.61, "hydrogen_bonds_accepted": 0, "angle_from_the_leaving_atom": 97}, {"atoms": "Si2–F3", "group": "F", "length_ang": 1.618, "bond_order": 0.62, "charge": -0.58, "hydrogen_bonds_accepted": 0, "angle_from_the_leaving_atom": 121}, {"atoms": "Si2–F4", "group": "F", "length_ang": 1.622, "bond_order": 0.62, "charge": -0.58, "hydrogen_bonds_accepted": 0, "angle_from_the_leaving_atom": 124}, {"atoms": "Si2–O9", "group": "OH(O)", "length_ang": 2.095, "bond_order": 0.29, "charge": -0.39, "hydrogen_bonds_accepted": 0, "angle_from_the_leaving_atom": 84}]}, {"point": "intermediate 2", "what": "an adduct", "molecules": "GeSi₄H₁₀O₂F₃⁻ + 3 H₂O", "free_energy_at_25_C_kJ_per_mol": {"ωB97M-V": 17.1, "PBE0-D3(BJ)": 25.9, "r²SCAN-D4": 14.3, "LC-ωPBE-D3(BJ)": 23.8, "ωB97M-V in C-PCM": 11.4}, "energy_without_thermal_terms_by_ωB97M-V_kJ_per_mol": -61.8, "centre": "Si2", "centre's_charge": 1.7, "centre's_neighbours": [{"atoms": "Si2–Ge5", "group": "Ge(Si)(Si)(Si), which leaves", "length_ang": 2.383, "bond_order": 0.87, "charge": -0.35}, {"atoms": "Si2–F1", "group": "F", "length_ang": 1.634, "bond_order": 0.61, "charge": -0.59, "hydrogen_bonds_accepted": 0, "angle_from_the_leaving_atom": 122}, {"atoms": "Si2–F3", "group": "F", "length_ang": 1.637, "bond_order": 0.6, "charge": -0.59, "hydrogen_bonds_accepted": 0, "angle_from_the_leaving_atom": 127}, {"atoms": "Si2–F4", "group": "F", "length_ang": 1.683, "bond_order": 0.53, "charge": -0.63, "hydrogen_bonds_accepted": 0, "angle_from_the_leaving_atom": 93}, {"atoms": "Si2–O10", "group": "OH(O)", "length_ang": 1.921, "bond_order": 0.39, "charge": -0.41, "hydrogen_bonds_accepted": 0, "angle_from_the_leaving_atom": 90}]}, {"point": "saddle 3", "what": "Between the two ends of its descents, H24 moves from O10 to O11, H25 moves from O11 to O13, H26 moves from O12 to O9 and H29 moves from O13 to O12.", "unstable_mode_per_cm": "572i", "that_mode_mostly_changes": ["O13–H25", "O11–H25"], "free_energy_at_25_C_kJ_per_mol": {"ωB97M-V": 41.4, "PBE0-D3(BJ)": 32.9, "r²SCAN-D4": 15.9, "LC-ωPBE-D3(BJ)": 41.1, "ωB97M-V in C-PCM": 50.3}, "energy_without_thermal_terms_by_ωB97M-V_kJ_per_mol": -28.3, "centre": "Si2", "centre's_charge": 1.72, "centre's_neighbours": [{"atoms": "Si2–Ge5", "group": "Ge(Si)(Si)(Si), which leaves", "length_ang": 2.419, "bond_order": 0.8, "charge": -0.39}, {"atoms": "Si2–F1", "group": "F", "length_ang": 1.643, "bond_order": 0.59, "charge": -0.6, "hydrogen_bonds_accepted": 0, "angle_from_the_leaving_atom": 122}, {"atoms": "Si2–F3", "group": "F", "length_ang": 1.712, "bond_order": 0.49, "charge": -0.64, "hydrogen_bonds_accepted": 0, "angle_from_the_leaving_atom": 88}, {"atoms": "Si2–F4", "group": "F", "length_ang": 1.65, "bond_order": 0.59, "charge": -0.61, "hydrogen_bonds_accepted": 0, "angle_from_the_leaving_atom": 128}, {"atoms": "Si2–O10", "group": "O(O)", "length_ang": 1.757, "bond_order": 0.56, "charge": -0.57, "hydrogen_bonds_accepted": 2, "angle_from_the_leaving_atom": 86}], "other_changing_bonds": [{"atoms": "O9–H26", "length_ang": 1.348, "bond_order": 0.31}, {"atoms": "O10–H24", "length_ang": 1.489, "bond_order": 0.2}, {"atoms": "O11–H24", "length_ang": 1.042, "bond_order": 0.63}, {"atoms": "O11–H25", "length_ang": 1.163, "bond_order": 0.46}, {"atoms": "O12–H26", "length_ang": 1.108, "bond_order": 0.55}, {"atoms": "O12–H29", "length_ang": 1.494, "bond_order": 0.22}, {"atoms": "O13–H25", "length_ang": 1.26, "bond_order": 0.38}, {"atoms": "O13–H29", "length_ang": 1.044, "bond_order": 0.63}]}, "intermediate 1", "saddle 1", "the products' complex"], "barrier_at_25_C_kJ_per_mol": {"ωB97M-V": 41.4, "PBE0-D3(BJ)": 36.7, "r²SCAN-D4": 30.1, "LC-ωPBE-D3(BJ)": 59.3, "ωB97M-V in C-PCM": 50.3}}, "other_minima": [{"point": "intermediate 3", "what": "an adduct", "molecules": "GeSi₄H₁₂O₃F₃⁻ + 2 H₂O", "free_energy_at_25_C_kJ_per_mol": {"ωB97M-V": -32.6, "PBE0-D3(BJ)": -22.1, "r²SCAN-D4": -38.1, "LC-ωPBE-D3(BJ)": -21.8, "ωB97M-V in C-PCM": -38.8}, "energy_without_thermal_terms_by_ωB97M-V_kJ_per_mol": -119.5, "centre": "Si2", "centre's_charge": 1.71, "centre's_neighbours": [{"atoms": "Si2–Ge5", "group": "Ge(Si)(Si)(Si), which leaves", "length_ang": 2.457, "bond_order": 0.72, "charge": -0.37}, {"atoms": "Si2–F1", "group": "F", "length_ang": 1.7, "bond_order": 0.51, "charge": -0.61, "hydrogen_bonds_accepted": 1, "angle_from_the_leaving_atom": 173}, {"atoms": "Si2–F3", "group": "F", "length_ang": 1.69, "bond_order": 0.52, "charge": -0.64, "hydrogen_bonds_accepted": 0, "angle_from_the_leaving_atom": 94}, {"atoms": "Si2–F4", "group": "F", "length_ang": 1.692, "bond_order": 0.51, "charge": -0.64, "hydrogen_bonds_accepted": 0, "angle_from_the_leaving_atom": 93}, {"atoms": "Si2–O10", "group": "O(O)", "length_ang": 1.783, "bond_order": 0.55, "charge": -0.54, "hydrogen_bonds_accepted": 1, "angle_from_the_leaving_atom": 84}, {"atoms": "Si2–O11", "group": "OH₂", "length_ang": 2.007, "bond_order": 0.33, "charge": -0.7, "hydrogen_bonds_accepted": 0, "angle_from_the_leaving_atom": 89}]}], "ways_into_side_wells": [{"from": "intermediate 1", "to": "intermediate 3", "point": "saddle 4", "what": "Between the two ends of its descents, Si2–O11 forms.", "unstable_mode_per_cm": "63i", "that_mode_mostly_changes": ["Si2–O11"], "free_energy_at_25_C_kJ_per_mol": {"ωB97M-V": -28.8, "PBE0-D3(BJ)": -17.7, "r²SCAN-D4": -32.3, "LC-ωPBE-D3(BJ)": -16.4, "ωB97M-V in C-PCM": -35.7}, "energy_without_thermal_terms_by_ωB97M-V_kJ_per_mol": -110.4, "centre": "Si2", "centre's_charge": 1.71, "centre's_neighbours": [{"atoms": "Si2–Ge5", "group": "Ge(Si)(Si)(Si), which leaves", "length_ang": 2.432, "bond_order": 0.78, "charge": -0.36}, {"atoms": "Si2–F1", "group": "F", "length_ang": 1.671, "bond_order": 0.55, "charge": -0.6, "hydrogen_bonds_accepted": 0, "angle_from_the_leaving_atom": 157}, {"atoms": "Si2–F3", "group": "F", "length_ang": 1.65, "bond_order": 0.57, "charge": -0.61, "hydrogen_bonds_accepted": 0, "angle_from_the_leaving_atom": 104}, {"atoms": "Si2–F4", "group": "F", "length_ang": 1.684, "bond_order": 0.52, "charge": -0.63, "hydrogen_bonds_accepted": 0, "angle_from_the_leaving_atom": 90}, {"atoms": "Si2–O10", "group": "O(O)", "length_ang": 1.764, "bond_order": 0.57, "charge": -0.54, "hydrogen_bonds_accepted": 1, "angle_from_the_leaving_atom": 84}, {"atoms": "Si2–O11", "group": "OH₂", "length_ang": 2.771, "bond_order": 0.09, "charge": -0.79, "hydrogen_bonds_accepted": 0, "angle_from_the_leaving_atom": 84}]}], "net_reaction": {"about": "That bond's reaction with the neutral reagent, between separate molecules in the continuum with no explicit water, each at 1 mol/L but for water, which is pure. The path's own products may differ from these, as by taking up water. Against eight measured equilibria, ωB97M-V's net reactions are 28 kJ/mol (109%) too favourable for the four in which HF replaces a borate's OH, and 6 (47%) off on average for the rest.", "smiles": "F[Si](F)(F)[Ge]([SiH3])([SiH3])[SiH3] + OO >> F[Si](F)(F)[O][Ge]([SiH3])([SiH3])[SiH3] + O", "free_energy_at_25_C_kJ_per_mol": {"ωB97M-V": -441.8, "PBE0-D3(BJ)": -423.2, "r²SCAN-D4": -435.9, "LC-ωPBE-D3(BJ)": -434.2, "CCSD(T)": -451.2, "ωB97M-V in C-PCM": -442.0}, "energy_without_thermal_terms_by_ωB97M-V_kJ_per_mol": -455.6}, "other_saddles_or_held_points": {"about": "These are the structures' own B3LYP-D4 energies, with no thermal terms, above the reactants' complex. None is on the paths above.", "list": [{"between": ["the products' complex", "intermediate 3"], "is_a_saddle": true, "energy_kJ_per_mol": -55.5, "changing_bonds_ang": ["Si–Ge 2.54", "Ge–O 2.57", "O–O 1.68"]}, {"between": ["intermediate 3", "an adduct"], "is_a_saddle": true, "energy_kJ_per_mol": -28.5, "changing_bonds_ang": ["Si–O 1.93", "O–H 1.34", "O–H 1.58", "O–H 1.02", "O–H 1.11"]}, {"between": ["the reactants' complex", "an adduct"], "is_a_saddle": false, "energy_kJ_per_mol": 8.8, "changing_bonds_ang": ["Si–O 3.37"]}]}, "starts_in_the_search": 7163, "series": ["SiF₃ bound to a larger piece of Si or SiGe, in which what changes is the group that leaves", "SiF₃–Ge(SiH₃)₃ with each etchant"], "structures_ang": {"the separate cluster": ["F 2.058 0.476 2.458", "Si 2.004 -0.116 0.966", "F 2.585 -1.608 1.106", "F 3.147 0.687 0.173", "Ge -0.124 0.006 -0.054", "Si -0.904 2.239 0.319", "Si -1.477 -1.647 1.029", "Si 0.245 -0.470 -2.372", "H -2.232 2.390 -0.324", "H 0.051 3.207 -0.275", "H -1.024 2.487 1.777", "H -1.563 -1.350 2.480", "H -2.834 -1.613 0.431", "H -0.876 -2.989 0.828", "H -1.061 -0.440 -3.075", "H 0.857 -1.814 -2.514", "H 1.148 0.554 -2.952"], "the reactants' complex": ["F -0.124 -2.375 0.319", "Si -1.170 -1.336 -0.321", "F -2.018 -2.353 -1.274", "F -2.304 -1.013 0.781", "Ge -0.420 0.371 -1.785", "Si -0.624 -0.540 -3.988", "Si -1.936 2.197 -1.483", "Si 1.825 0.980 -1.239", "O 0.629 -0.333 2.517", "O 0.129 0.168 1.243", "O 2.365 1.520 3.254", "O 2.546 -2.032 1.845", "O -1.428 -1.526 3.675", "H -0.119 0.444 -4.980", "H 0.173 -1.788 -4.100", "H -2.046 -0.844 -4.288", "H -1.575 3.301 -2.408", "H -3.326 1.757 -1.767", "H -1.856 2.685 -0.083", "H 1.847 2.119 -0.291", "H 2.508 1.402 -2.492", "H 2.557 -0.177 -0.672", "H -0.394 0.947 1.499", "H 1.844 2.255 3.609", "H 1.685 0.828 2.987", "H 1.809 -1.390 2.080", "H 2.156 -2.595 1.161", "H -0.647 -1.072 3.233", "H -2.086 -1.599 2.969"], "held point 1": ["F 1.153 2.356 1.941", "Si 1.290 2.194 0.349", "F 2.523 3.164 -0.022", "F 0.017 2.974 -0.250", "Ge 1.605 -0.009 -0.444", "Si -0.088 -0.436 -2.083", "Si 3.776 -0.014 -1.456", "Si 1.470 -1.492 1.420", "O -1.097 0.009 1.272", "O -1.362 0.203 2.698", "O -2.479 -2.077 0.633", "O -4.116 -0.399 -0.907", "O -2.743 1.745 0.267", "H -0.629 -1.801 -1.872", "H 0.522 -0.365 -3.436", "H -1.182 0.557 -1.995", "H 4.057 -1.365 -2.007", "H 4.818 0.319 -0.450", "H 3.837 0.978 -2.560", "H 0.444 -2.534 1.195", "H 2.787 -2.179 1.548", "H 1.241 -0.773 2.697", "H -0.480 0.089 3.093", "H -1.896 -1.280 0.904", "H -1.893 -2.652 0.121", "H -3.700 0.436 -0.596", "H -3.595 -1.087 -0.432", "H -2.219 2.346 -0.282", "H -2.062 1.093 0.654"], "intermediate 1": ["F 0.358 1.322 3.103", "Si 0.147 1.680 1.514", "F -1.004 2.877 1.894", "F 1.232 2.846 1.093", "Ge -1.509 0.591 0.131", "Si -1.755 1.749 -1.943", "Si -3.616 0.757 1.251", "Si -1.058 -1.708 -0.328", "O 2.557 0.379 1.530", "O 1.203 0.385 0.956", "O 2.136 0.420 -1.615", "O 2.943 -2.278 1.221", "O 3.007 -2.168 -1.514", "H -2.908 1.223 -2.724", "H -0.533 1.598 -2.780", "H -1.979 3.201 -1.712", "H -4.131 2.152 1.215", "H -4.636 -0.122 0.616", "H -3.492 0.350 2.677", "H -0.628 -2.418 0.906", "H 0.010 -1.863 -1.348", "H -2.276 -2.394 -0.842", "H 1.419 0.580 -2.247", "H 1.707 0.463 -0.726", "H 2.670 -1.243 -1.633", "H 2.743 -0.598 1.487", "H 2.126 -2.727 1.486", "H 2.318 -2.732 -1.898", "H 2.947 -2.320 0.230"], "saddle 1": ["F 2.104 2.420 -1.353", "Si 1.342 1.737 -0.063", "F 2.520 2.144 0.997", "F 0.163 2.871 -0.022", "Ge 0.132 0.321 1.686", "Si -0.119 1.757 3.592", "Si -2.051 -0.355 0.998", "Si 1.357 -1.606 2.372", "O 1.139 0.206 -0.681", "O 1.683 -0.158 -2.222", "O 0.334 -2.503 -2.118", "O -0.478 1.089 -3.426", "O -1.909 -1.229 -3.054", "H -0.851 3.000 3.225", "H 1.209 2.156 4.134", "H -0.875 1.096 4.693", "H -1.973 -1.464 0.010", "H -2.887 -0.823 2.138", "H -2.768 0.778 0.351", "H 2.769 -1.243 2.674", "H 1.371 -2.628 1.291", "H 0.789 -2.245 3.592", "H 0.916 -1.697 -2.172", "H 0.709 -3.131 -2.753", "H -1.153 -1.763 -2.702", "H -0.832 1.795 -2.864", "H 0.987 0.346 -2.715", "H -2.545 -1.189 -2.323", "H -1.084 0.320 -3.283"], "the products' complex": ["F 1.204 -1.385 3.142", "Si 0.659 -1.436 1.591", "F 2.210 -0.854 1.084", "F -0.813 -2.069 2.146", "Ge 0.642 1.303 0.036", "Si 1.651 0.329 -1.914", "Si -1.214 2.735 -0.479", "Si 2.225 2.337 1.515", "O -0.106 -0.096 0.987", "O -1.034 -3.404 -1.313", "O -2.780 -0.161 0.701", "O 0.883 -2.827 0.680", "O -2.410 -1.026 -1.878", "H 1.317 1.125 -3.125", "H 1.125 -1.048 -2.087", "H 3.129 0.278 -1.778", "H -1.965 3.100 0.749", "H -2.139 2.106 -1.454", "H -0.654 3.973 -1.084", "H 1.931 1.904 2.906", "H 2.115 3.819 1.446", "H 3.615 1.954 1.163", "H -0.388 -3.194 -0.607", "H -3.178 -0.863 1.237", "H -2.598 -0.682 -0.970", "H 1.722 -2.836 0.196", "H -1.812 -0.191 0.918", "H -1.475 -2.550 -1.518", "H -1.860 -0.344 -2.291"], "saddle 2": ["F 1.522 -2.021 -1.775", "Si 0.344 -1.197 -0.946", "F 0.254 -2.255 0.276", "F -0.809 -1.458 -2.057", "Ge 1.523 0.866 -0.700", "Si 0.781 2.412 -2.367", "Si 1.115 1.734 1.489", "Si 3.835 0.371 -1.044", "O -1.164 -0.211 0.124", "O -2.293 -0.954 0.676", "O -2.891 -3.343 -0.374", "O -1.232 -1.812 2.978", "O -3.536 0.942 2.107", "H 1.514 3.696 -2.221", "H 1.035 1.867 -3.726", "H -0.674 2.669 -2.215", "H 1.101 0.628 2.480", "H -0.187 2.445 1.536", "H 2.191 2.690 1.863", "H 4.069 -0.041 -2.452", "H 4.660 1.574 -0.758", "H 4.270 -0.728 -0.143", "H -1.586 0.499 -0.394", "H -2.603 -2.450 -0.035", "H -2.150 -3.932 -0.171", "H -0.419 -2.266 2.715", "H -1.624 -1.498 2.114", "H -3.091 0.240 1.554", "H -3.954 1.535 1.466"], "intermediate 2": ["F -1.481 2.048 -0.054", "Si 0.112 1.780 -0.306", "F 0.582 2.397 -1.748", "F 0.557 3.181 0.513", "Ge 1.382 0.367 1.133", "Si 1.875 -1.797 0.266", "Si 0.110 0.116 3.140", "Si 3.380 1.544 1.726", "O -0.907 -0.820 -0.538", "O -0.368 0.251 -1.367", "O -3.516 -0.596 -0.868", "O -2.338 0.603 -3.014", "O -0.923 -2.878 -2.200", "H 0.927 -2.821 0.770", "H 1.895 -1.812 -1.217", "H 3.235 -2.203 0.725", "H -1.117 -0.683 2.888", "H 0.908 -0.576 4.187", "H -0.297 1.444 3.672", "H 4.094 2.035 0.517", "H 3.078 2.718 2.589", "H 4.310 0.655 2.473", "H -1.076 0.416 -2.085", "H -3.888 0.034 -0.233", "H -2.540 -0.675 -0.629", "H -2.976 0.192 -2.377", "H -2.318 0.009 -3.781", "H -1.797 -2.833 -2.612", "H -0.902 -2.096 -1.568"], "saddle 3": ["F 0.328 1.205 3.101", "Si 0.161 1.610 1.518", "F -0.992 2.808 1.927", "F 1.234 2.800 1.127", "Ge -1.519 0.581 0.114", "Si -1.703 1.685 -1.995", "Si -3.640 0.842 1.188", "Si -1.154 -1.745 -0.284", "O 2.573 0.273 1.577", "O 1.234 0.339 0.955", "O 2.057 0.293 -1.430", "O 3.175 -2.059 1.098", "O 2.927 -1.964 -1.418", "H -2.859 1.177 -2.782", "H -0.474 1.468 -2.809", "H -1.878 3.151 -1.815", "H -4.108 2.252 1.114", "H -4.681 -0.015 0.556", "H -3.557 0.462 2.625", "H -0.816 -2.445 0.984", "H -0.044 -1.974 -1.246", "H -2.373 -2.392 -0.845", "H 1.333 0.407 -2.068", "H 1.644 0.367 -0.476", "H 2.456 -0.798 -1.495", "H 2.888 -1.017 1.347", "H 2.528 -2.635 1.531", "H 2.237 -2.582 -1.711", "H 3.021 -2.097 -0.387"], "intermediate 3": ["F 0.085 -1.755 2.800", "Si 0.228 -0.422 1.754", "F -0.430 0.618 2.912", "F 1.813 -0.142 2.277", "Ge 0.364 1.318 0.025", "Si 1.756 3.103 0.801", "Si 1.345 0.635 -2.042", "Si -1.716 2.360 -0.516", "O -2.189 -1.844 1.606", "O -1.327 -0.819 0.979", "O 1.123 -1.707 0.499", "O -0.273 -3.553 -0.752", "O -2.007 -1.609 -1.515", "H 3.171 2.662 0.959", "H 1.303 3.603 2.129", "H 1.767 4.273 -0.123", "H 0.556 -0.449 -2.692", "H 1.443 1.748 -3.029", "H 2.725 0.114 -1.838", "H -1.547 3.612 -1.310", "H -2.459 2.731 0.721", "H -2.602 1.462 -1.307", "H -0.939 -2.953 -1.176", "H 0.584 -2.433 0.051", "H -1.577 -2.250 2.253", "H 1.907 -2.131 0.885", "H 0.242 -3.927 -1.483", "H -1.742 -1.181 -0.663", "H -1.603 -1.063 -2.206"], "saddle 4": ["F -1.693 -1.297 2.367", "Si -1.467 -0.079 1.247", "F -3.041 0.366 1.032", "F -1.141 0.993 2.504", "Ge -0.237 1.334 -0.304", "Si 2.141 1.151 -0.334", "Si -1.007 1.110 -2.555", "Si -0.689 3.600 0.322", "O -2.114 -2.533 0.106", "O -1.353 -1.280 -0.040", "O 1.051 -0.866 2.096", "O 2.144 -2.973 0.671", "O 0.626 -2.427 -1.525", "H 2.598 -0.235 -0.607", "H 2.738 1.598 0.953", "H 2.700 2.022 -1.406", "H -2.494 1.047 -2.598", "H -0.586 2.262 -3.401", "H -0.484 -0.125 -3.198", "H -0.219 4.567 -0.711", "H -0.015 3.954 1.601", "H -2.149 3.824 0.506", "H 1.638 -2.844 -0.171", "H 0.716 -1.241 2.923", "H -1.955 -2.760 1.042", "H 1.430 -1.639 1.614", "H 1.859 -3.837 1.005", "H -0.060 -1.909 -1.038", "H 1.064 -1.783 -2.100"]}, "run_times": ["search by a learned potential (OrbMol-v2) plus a model of solvation (29 atoms): 1,048 s on 32 vCPUs (AMD EPYC).", "convergence of saddles, with the descents to their ends, by B3LYP-D4 in C-PCM water, in PySCF, 8 runs (29 atoms): 814 to 1,741 s each on 16 vCPUs (AMD EPYC, Intel Xeon).", "relaxation of the lowest candidates by B3LYP-D4 in C-PCM water, in PySCF, 5 runs (29 atoms): 579 to 995 s each on 16 vCPUs (AMD EPYC, Intel Xeon).", "vibrations by B3LYP-D4 in C-PCM water, in PySCF, 10 runs (29 atoms): 680 to 1,231 s each on 32 vCPUs (AMD EPYC, Intel Xeon).", "def2-TZVPD single points in PySCF, in four functionals in SMD water, and in ωB97M-V also in C-PCM and a vacuum, 13 runs (29 atoms): 737 to 1,077 s each on 8 vCPUs (AMD EPYC, Intel Xeon).", "search by a learned potential (OrbMol-v2) plus a model of solvation, 4 runs (12 to 18 atoms): 128 to 329 s each on 16 vCPUs (AMD EPYC).", "relaxation of the lowest candidates by B3LYP-D4 in C-PCM water, in PySCF, 2 runs (17 to 18 atoms): 310 to 667 s each on 8 vCPUs (AMD EPYC).", "vibrations by B3LYP-D4 in C-PCM water, in PySCF, 2 runs (17 to 18 atoms): 290 to 427 s each on 16 vCPUs (AMD EPYC).", "relaxation of the lowest candidates by B3LYP-D4 in C-PCM water, in PySCF, 4 runs (3 to 12 atoms): 17 to 139 s each on 4 vCPUs (AMD EPYC).", "vibrations by B3LYP-D4 in C-PCM water, in PySCF, 4 runs (3 to 12 atoms): 7 to 170 s each on 4 vCPUs (AMD EPYC).", "search by a learned potential (OrbMol-v2) plus a model of solvation, with no result as it stopped with an error: 42 s on 16 vCPUs (Intel Xeon).", "def2-TZVPD single points in PySCF, in four functionals in SMD water, and in ωB97M-V also in C-PCM and a vacuum, 6 runs (3 to 18 atoms): 18 to 426 s each on 4 vCPUs (AMD EPYC, Intel Xeon).", "search by a learned potential (OrbMol-v2) plus a model of solvation, 2 runs (3 to 4 atoms): 10 to 60 s each on 4 vCPUs (AMD EPYC)."]}